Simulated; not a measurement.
{"formula": "HfS2", "space_group": "P-3m1", "property": "a dopant's or impurity's charge states, levels and formation energy", "of": {"defect": "interstitial Pd"}, "series": ["Guests between the atoms in HfS2 (P-3m1)", "Pd between the atoms in different crystals"], "results": {"r²SCAN+rVV10": {"method": {"name": "r²SCAN+rVV10 supercell at one k-point, searched from several starting structures in PBEsol, corrected for its size, and set against HSE06's band edges, with the energies of the states that are stable or nearly so from a larger supercell of 108 atoms at four k-points", "program": "VASP 6.6.1 for the supercells and the alignment of the band edges, and our DFT code for the host's permittivities, gap in HSE06 and competing phases, with our own scripts for the search, the relaxations and the size correction", "known_error": "As it's run here, against 10 measured levels of interstitials (all in Si or Ge), this method was 0.08 eV off on average, or 7% of the gap (18% at worst), where guessing mid-gap is 27% off. Any that it didn't find in the gap (2) count as at its edge. That passed our mark. As it's run here, against 33 measured levels of 4d and 5d metals on a site (21 in Si or Ge), this method was 0.18 eV off on average, or 14% of the gap (35% at worst), and mostly too high, where guessing mid-gap is 26% off. Any that it didn't find in the gap (5) count as at its edge. That passed our mark. The tests of the method as it's run here weren't blind: the calculation, and our rules for which values count, were refined after results on those cases had been seen, though nothing was fitted to them. Formation energies were checked only for 8 interstitial 3d metals in Si, and were 0.43 eV (16%) from measured ones on average, and mostly too low.", "formation_energies": "They are VASP's, all lowered by 0.03 eV, which is our DFT code's difference from it on single points at a charge of 0, each with its own elements. That is because VASP's PAW files here are lighter."}, "values": {"host_band_gap_in_HSE06_eV": 1.85, "stable_charges": [2, 1, 0], "further_charges_may_be_stable": true, "transition_levels": [{"charges": "+2/+1", "above_valence_band_eV": 0.68, "below_conduction_band_eV": 1.18}, {"charges": "+1/0", "above_valence_band_eV": 0.74, "below_conduction_band_eV": 1.11}], "formation_energy_with_fermi_level_at_valence_band_top_eV": {"+3": -1.15, "+2": -1.15, "+1": -0.48, "0": 0.26}, "formation_energy_with_fermi_level_in_mid_gap_eV": 0.26, "growth_for_these_energies": {"favours_the_defect": "most", "chemical_potentials_from_elements_at_0_K_eV": {"Pd": -0.06}, "in_equilibrium_with": ["solid Pd₄S from the Materials Project", "solid HfPd₈ from Alexandria"]}, "unpaired_electrons": {"+2": null, "+1": 1, "0": 0}, "capture_of_a_carrier": {"check_of_the_relaxation_energy": {"method": "r²SCAN+rVV10 in VASP, on its own structures, corrected for each cell's size", "in_the_first_supercell_at_one_k_point_eV": 0.56, "in_108_atoms_with_four_k_points_eV": 0.5, "note": "If the defect's level is nearly degenerate, those four can hide a real Jahn–Teller distortion, and that cell's value may itself be too low."}, "charge_before": 1, "captures": "electron", "zero_phonon_line_eV": 1.11, "relaxation_energy_eV": 0.56, "mean_phonon_energy_meV": null, "huang_rhys_factor": null, "classical_barrier_to_nonradiative_capture_eV": null, "emission_peak_if_radiative_eV": 0.55, "emission_width_at_300_K_eV": null}}, "bader_charges": {"method": "Bader's partition of r²SCAN+rVV10's density in our DFT code, on VASP's structures and spins, in units of e. They are usually much smaller than formal charges.", "by_the_cell's_charge": {"+2": {"guest": 0.57, "nearest_neighbours": [{"element": "S", "count": 6, "mean_charge": -1.06, "in_the_perfect_crystal": -1.12}]}, "+1": {"guest": 0.4, "nearest_neighbours": [{"element": "Hf", "count": 2, "mean_charge": 2.23, "in_the_perfect_crystal": 2.25}, {"element": "S", "count": 6, "mean_charge": -1.09, "in_the_perfect_crystal": -1.12}]}, "0": {"guest": 0.07, "nearest_neighbours": [{"element": "S", "count": 4, "mean_charge": -1.09, "in_the_perfect_crystal": -1.12}]}}}, "second_code": {"method": "Our DFT code repeated the stable states in r²SCAN+rVV10 as single points on VASP's structures and spins, with its own PAW files and its own energies of the elements. It then searched each for a lower electronic state, with the spin free and the atoms held. The structures, the band edges, any change in a larger supercell and any hydrogen-like estimate are taken from the first calculation, so those aren't checked.", "levels_above_valence_band": {"(+2/+1)": {"VASP_eV": 0.68, "dft_eV": 0.66, "difference_as_percent_of_the_gap": -0.6}, "(+1/0)": {"VASP_eV": 0.74, "dft_eV": 0.75, "difference_as_percent_of_the_gap": 0.5}}, "formation_energy_from_the_elements_in_mid_gap": {"VASP_eV": 0.23, "dft_eV": 0.2, "difference_as_percent": -12.6}, "search_by_charge": {"+2": "It found no state more than 0.05 eV lower.", "+1": "It found no state more than 0.05 eV lower.", "0": "It found no state more than 0.05 eV lower."}}, "g0w0": {"method": "Our DFT code ran G₀W₀ from r²SCAN, without spin–orbit coupling, on the host's own cell, with a k-mesh of 5×5×3, and on the defect's closed shells, with the supercell's 54 sites and one k-point. A closed shell's quasiparticle gives the level with the atoms held, and our own code corrects that for the cell's size, taking its charge as a point. VASP's energy of the relaxation that follows is added where an electron leaves, and subtracted where one arrives. A level that takes several electrons at once is the mean of its steps. These levels weren't converged in the cell's size or checked against measurements, and a d or f level can depend strongly on the functional from which G₀W₀ starts.", "host's_gap_eV": 2.15, "levels": {"(+1/0)": {"r²SCAN+rVV10's_level_as_percent_of_HSE06's_gap": 40, "G₀W₀'s_level_above_its_valence_band_eV": 0.71, "as_percent_of_its_gap": 33, "steps": [{"from_charge": 0, "to_charge": 1, "G₀W₀'s_level_with_the_atoms_held_eV": 0.1, "r²SCAN+rVV10's_relaxation_energy_eV": 0.78, "change_in_a_larger_supercell_eV": -0.17}]}}}}, "HSE06": {"method": {"name": "HSE06 supercell at one k-point, with the atoms relaxed from where r²SCAN+rVV10 left them after a search in PBEsol, and corrected for its size, with r²SCAN+rVV10's changes of energy in a larger supercell of 108 atoms at four k-points", "program": "Our DFT code, after the semilocal runs in VASP 6.6.1, with our own scripts for the search, the relaxations and the size correction", "known_error": "As it's run here, against 9 measured levels of interstitials (all in Si or Ge), this method was 0.13 eV off on average, or 12% of the gap (28% at worst), where guessing mid-gap is 26% off. Any that it didn't find in the gap (2) count as at its edge. That missed our pass mark, since it lacked over a fifth of the levels. It gave no value for 1 more. As it's run here, against 33 measured levels of 4d and 5d metals on a site (21 in Si or Ge), this method was 0.12 eV off on average, or 10% of the gap (32% at worst), and mostly too high, where guessing mid-gap is 26% off. Any that it didn't find in the gap (6) count as at its edge. That passed our mark. The tests of the method as it's run here weren't blind: the calculation, and our rules for which values count, were refined after results on those cases had been seen, though nothing was fitted to them."}, "values": {"host_band_gap_eV": 1.86, "stable_charges": [2, 1, 0], "further_charges_may_be_stable": true, "transition_levels": [{"charges": "+2/+1", "above_valence_band_eV": 0.6, "below_conduction_band_eV": 1.26}, {"charges": "+1/0", "above_valence_band_eV": 0.76, "below_conduction_band_eV": 1.1}], "capture_of_a_carrier": {"check_of_the_relaxation_energy": {"method": "r²SCAN+rVV10 in VASP, on its own structures, corrected for each cell's size", "in_the_first_supercell_at_one_k_point_eV": 0.56, "in_108_atoms_with_four_k_points_eV": 0.5, "note": "If the defect's level is nearly degenerate, those four can hide a real Jahn–Teller distortion, and that cell's value may itself be too low."}, "charge_before": 1, "captures": "electron", "zero_phonon_line_eV": 1.1, "relaxation_energy_eV": 0.72, "mean_phonon_energy_meV": null, "huang_rhys_factor": null, "classical_barrier_to_nonradiative_capture_eV": null, "emission_peak_if_radiative_eV": null, "emission_width_at_300_K_eV": null}}}, "DD-RSH-CAM": {"method": {"name": "DD-RSH-CAM supercell at one k-point, with the atoms relaxed from where r²SCAN+rVV10 left them after a search in PBEsol, and corrected for its size, with r²SCAN+rVV10's changes of energy in a larger supercell of 108 atoms at four k-points", "program": "Our DFT code, after the semilocal runs in VASP 6.6.1, with our own scripts for the search, the relaxations and the size correction", "known_error": "As it's run here, against 9 measured levels of interstitials (all in Si or Ge), this method was 0.23 eV off on average, or 20% of the gap (54% at worst), and mostly too high, where guessing mid-gap is 26% off. Any that it didn't find in the gap (2) count as at its edge. That missed our pass mark, since it lacked over a fifth of the levels. It gave no value for 1 more. As it's run here, against 31 measured levels of 4d and 5d metals on a site (21 in Si or Ge), this method was 0.17 eV off on average, or 13% of the gap (32% at worst), and mostly too high, where guessing mid-gap is 25% off. Any that it didn't find in the gap (6) count as at its edge. That passed our mark. It gave no value for 2 more. The tests of the method as it's run here weren't blind: the calculation, and our rules for which values count, were refined after results on those cases had been seen, though nothing was fitted to them."}, "values": {"host_band_gap_eV": 2.07, "stable_charges": [2, 1, 0], "further_charges_may_be_stable": true, "transition_levels": [{"charges": "+2/+1", "above_valence_band_eV": 0.75, "below_conduction_band_eV": 1.32}, {"charges": "+1/0", "above_valence_band_eV": 1.1, "below_conduction_band_eV": 0.97}], "capture_of_a_carrier": {"check_of_the_relaxation_energy": {"method": "r²SCAN+rVV10 in VASP, on its own structures, corrected for each cell's size", "in_the_first_supercell_at_one_k_point_eV": 0.78, "in_108_atoms_with_four_k_points_eV": 0.62, "note": "If the defect's level is nearly degenerate, those four can hide a real Jahn–Teller distortion, and that cell's value may itself be too low."}, "charge_before": 0, "captures": "hole", "zero_phonon_line_eV": 1.1, "relaxation_energy_eV": 1.24, "mean_phonon_energy_meV": null, "huang_rhys_factor": null, "classical_barrier_to_nonradiative_capture_eV": null, "emission_peak_if_radiative_eV": null, "emission_width_at_300_K_eV": null}}}}, "agreement": "The functionals r²SCAN+rVV10, HSE06 and DD-RSH-CAM agree that this defect can turn positive (a donor level), and that it is stable at a charge of +2, +1 and 0. A level counts here however deep it is, and needn't dope the crystal. Further charges may be stable in each. Of the levels that can be compared, (+1/0) differs most: r²SCAN+rVV10, HSE06 and DD-RSH-CAM put it 40%, 41% and 53% of the way up their gaps, and differ by 13% of the gap. These results aren't independent: the hybrids start from r²SCAN+rVV10's structures and spins, or from each other's, and try no other charge, and r²SCAN+rVV10 takes HSE06's band edges.", "formation_energy_from_the_elements_in_mid_gap": {"about": "The guest comes from its element at 0 K, and any atom that it replaces returns to its own, so no compound limits their chemical potentials. The Fermi level is in the middle of HSE06's gap, and each method has its own lowest charge there. The elements have r²SCAN's structures and magnetic orders in each method, but for weak moments and moves worth under 0.05 eV, and any change that r²SCAN found in a larger supercell is added in each. Unless it's noted otherwise, the r²SCAN and rev-vdW-DF2 values are VASP's, shifted by our DFT code's difference from it on single points in r²SCAN. The HSE06 value comes from the same code and supercells as its levels, with no dispersion forces. The rev-vdW-DF2 value comes from single points in VASP on r²SCAN's structures and spins, at each charge within 0.5 eV of the lowest in r²SCAN. HSE06's and rev-vdW-DF2's formation energies haven't been checked against measurements. HSE06's value rests on elemental Pd, and a hybrid is poorly suited to a metal with partly filled d bands.", "r²SCAN+rVV10": {"program": "VASP, shifted towards our DFT code", "charge": 0, "energy_eV": 0.2}, "HSE06": {"program": "our DFT code", "charge": 0, "energy_eV": -0.05, "by_charge_with_fermi_level_at_valence_band_top_eV": {"+2": -1.41, "+1": -0.81, "0": -0.05}}, "rev-vdW-DF2": {"program": "VASP, shifted towards our DFT code", "charge": 0, "energy_eV": 0.09}, "agreement": {"on_the_sign": "too near zero to tell", "spread_eV": 0.25, "spread_as_percent_of_the_mean_size": 221}}, "explaining_quantities": {"about": "These are for the first supercell, and the charges that came out stable, except those whose energy is only an estimate. Each functional relaxes from the last one's structure, and stops once it's predicted to gain under 8 meV more (16 in r²SCAN, after its first step), so distances may be a few hundredths of an Å off its own minimum, or still the last one's. One k-point can split bonds that should be equal, by as much as 6% for a soft centre in a narrow gap, and so a splitting of that size doesn't show a real distortion. A guest's move off its site may be false too. Orbitals are Kohn–Sham ones at the supercell's one k-point, which misses the band edges, and count from that functional's own valence-band top with no correction for the cell's charge, so they aren't transition levels. The nearest atoms needn't all be bonded.", "host_band_edges_on_r²SCAN+rVV10's_structure_with_the_mean_potentials_aligned": {"r²SCAN+rVV10": {"valence_band_top_eV": 0.0, "conduction_band_bottom_eV": 1.35}, "HSE06": {"valence_band_top_eV": -0.3, "conduction_band_bottom_eV": 1.55}}, "host_static_permittivity_in_r²SCAN_principal_values": [5.4, 35.5, 35.5], "r²SCAN+rVV10": {"moments_and_shares": "within VASP's atomic spheres", "by_charge": {"+2": {"is_settled": false, "nearest_atoms_Å": {"S": [2.53, 2.53, 2.53, 2.53, 2.55, 2.55], "Hf": [3.12, 3.12]}, "largest_move_of_a_host_atom_Å": 0.18, "the_cell's_moment_μB": 2, "moment_on_the_guest_μB": 0.89, "highest_filled_orbital": {"eV": -0.02, "percent_on_the_guest": 30}, "lowest_empty_orbital": {"eV": 0.65, "percent_on_the_guest": 49}}, "+1": {"nearest_atoms_Å": {"S": [2.51, 2.51, 2.52, 2.52, 2.7, 2.71], "Hf": [3.05, 3.05]}, "largest_move_of_a_host_atom_Å": 0.17, "the_cell's_moment_μB": 1, "moment_on_the_guest_μB": 0.52, "highest_filled_orbital": {"eV": 0.42, "percent_on_the_guest": 56}, "lowest_empty_orbital": {"eV": 0.98, "percent_on_the_guest": 50}}, "0": {"nearest_atoms_Å": {"S": [2.36, 2.36, 2.37, 2.4]}, "largest_move_of_a_host_atom_Å": 0.16, "the_cell's_moment_μB": 0, "highest_filled_orbital": {"eV": 0.06, "percent_on_the_guest": 42}, "lowest_empty_orbital": {"eV": 1.53, "percent_on_the_guest": 1}}}}, "HSE06": {"moments_and_shares": "Hirshfeld's and Voronoi's, in our DFT code", "by_charge": {"+2": {"nearest_atoms_Å": {"S": [2.53, 2.53, 2.53, 2.53, 2.54, 2.54], "Hf": [3.15, 3.15]}, "largest_move_of_a_host_atom_Å": 0.21, "the_cell's_moment_μB": 2, "moment_on_the_guest_μB": 0.98, "highest_filled_orbital": {"eV": -0.14, "percent_on_the_guest": 12}, "lowest_empty_orbital": {"eV": 1.26, "percent_on_the_guest": 38}}, "+1": {"nearest_atoms_Å": {"S": [2.51, 2.51, 2.52, 2.52, 2.72, 2.72], "Hf": [3.06, 3.06]}, "largest_move_of_a_host_atom_Å": 0.17, "the_cell's_moment_μB": 1, "moment_on_the_guest_μB": 0.58, "highest_filled_orbital": {"eV": 0.23, "percent_on_the_guest": 39}, "lowest_empty_orbital": {"eV": 1.75, "percent_on_the_guest": 35}}, "0": {"nearest_atoms_Å": {"S": [2.36, 2.36, 2.37, 2.41], "Hf": [2.94]}, "largest_move_of_a_host_atom_Å": 0.17, "the_cell's_moment_μB": 0, "highest_filled_orbital": {"eV": -0.01, "percent_on_the_guest": 18}, "lowest_empty_orbital": {"eV": 2.05, "percent_on_the_guest": 1}}}}, "DD-RSH-CAM": {"moments_and_shares": "Hirshfeld's and Voronoi's, in our DFT code", "by_charge": {"+2": {"nearest_atoms_Å": {"S": [2.54, 2.54, 2.54, 2.54, 2.55, 2.55]}, "largest_move_of_a_host_atom_Å": 0.25, "the_cell's_moment_μB": 2, "moment_on_the_guest_μB": 1.1, "highest_filled_orbital": {"eV": -0.23, "percent_on_the_guest": 4}, "lowest_empty_orbital": {"eV": 1.69, "percent_on_the_guest": 36}}, "+1": {"nearest_atoms_Å": {"S": [2.52, 2.52, 2.53, 2.53, 2.72, 2.72], "Hf": [3.08, 3.08]}, "largest_move_of_a_host_atom_Å": 0.18, "the_cell's_moment_μB": 1, "moment_on_the_guest_μB": 0.66, "highest_filled_orbital": {"eV": 0.07, "percent_on_the_guest": 32}, "lowest_empty_orbital": {"eV": 2.2, "percent_on_the_guest": 20}}, "0": {"nearest_atoms_Å": {"S": [2.36, 2.37, 2.37, 2.4], "Hf": [2.94]}, "largest_move_of_a_host_atom_Å": 0.17, "the_cell's_moment_μB": 0, "highest_filled_orbital": {"eV": -0.05, "percent_on_the_guest": 13}, "lowest_empty_orbital": {"eV": 2.26, "percent_on_the_guest": 1}}}}}, "structure": {"host": {"relaxed_in": "r²SCAN+rVV10", "relaxed_by": "our DFT code", "cell": {"a": 3.63, "c": 5.88}, "sites": [["Hf", "1a", 0, 0, 0], ["S", "2d", "1/3", "2/3", 0.2446]], "starting_structure": "a calculated one from the Materials Project"}, "defect_in_r²SCAN+rVV10": {"supercell_vectors_Å": [[10.891, 0.0, 0.0], [5.446, 9.432, 0.0], [0.0, 0.0, 11.76]], "the_16_nearest_atoms_from_the_guest_by_charge_Å": {"+2, not settled": [["S", 0.01, 2.04, -1.5], ["S", -0.01, -2.04, 1.5], ["S", -1.76, -1.03, -1.5], ["S", 1.76, 1.03, 1.5], ["S", 1.78, -1.03, -1.5], ["S", -1.78, 1.03, 1.5], ["Hf", 0.01, 0.0, -3.12], ["Hf", -0.01, 0.0, 3.12], ["S", -3.6, 2.08, -1.45], ["S", 3.6, -2.08, 1.46], ["S", -0.01, 4.18, 1.46], ["S", -3.62, -2.08, 1.46], ["S", 3.62, 2.08, -1.46], ["S", 0.01, -4.18, -1.45], ["Hf", -3.65, 0.01, -2.92], ["Hf", 3.65, -0.01, 2.92]], "+1": [["S", -1.78, -0.95, -1.49], ["S", 1.78, 0.95, 1.5], ["S", 1.8, -0.95, -1.49], ["S", -1.8, 0.95, 1.49], ["S", 0.0, 2.22, -1.55], ["S", 0.0, -2.22, 1.55], ["Hf", 0.02, 0.12, -3.05], ["Hf", -0.01, -0.12, 3.05], ["S", -0.01, 4.08, 1.49], ["S", 0.01, -4.09, -1.48], ["S", -3.61, 2.19, -1.49], ["S", 3.61, -2.2, 1.49], ["S", 3.62, 2.19, -1.48], ["S", -3.62, -2.2, 1.48], ["Hf", -1.8, -3.08, -2.95], ["Hf", 1.81, 3.08, 2.95]], "0": [["S", -1.92, 1.15, -0.73], ["S", 0.04, -2.25, -0.72], ["S", 1.95, 1.12, -0.74], ["S", 0.02, 0.0, 2.4], ["Hf", -1.78, -1.04, -2.1], ["Hf", 0.01, 2.08, -2.12], ["Hf", 1.82, -1.04, -2.11], ["S", 0.02, 0.0, -3.58], ["S", -3.62, -2.09, -0.72], ["S", 0.02, 4.2, -0.73], ["S", -3.59, -0.01, 2.3], ["S", 3.65, -2.1, -0.72], ["S", -1.79, -3.12, 2.3], ["S", -1.77, 3.13, 2.31], ["S", 1.82, 3.13, 2.31], ["S", 1.84, -3.12, 2.31]]}}}, "notes": {"on all the methods": ["Charges from +4 to 0 were calculated, in a supercell of 54 atoms whose images lie 10.9 Å apart. There, at one mean-value k-point, away from Γ, VASP relaxed 148 defect structures with PBEsol, and then, with r²SCAN+rVV10, the best at each charge that the defect held. A relaxation stops, often at its first step in the second functional, once it is predicted to gain under 4 meV more in the first or 8 meV in the second (16 after its first step), and that gain is counted. One that runs out of steps may have up to 50 meV left. The size correction (after Kumagai and Oba) uses a static permittivity of 5 to 36 by axis. Of the structures in PBEsol, 120 began from random places, at charges of +4, +3, +2, +1 and 0, and 22 of these came to no usable end. An earlier best structure at each such charge was also relaxed further in PBEsol, towards a tolerance of 0.2 meV. Where PBEsol left other forms near the best there, the lowest few were relaxed in r²SCAN+rVV10 too. Last, four in PBEsol began from the best structure of a nearby charge. That stage found no clearly lower state that is counted.", "Only its likeliest places and some random ones were calculated, so a lower one may have been missed.", "A guest that takes a host atom's site, and leaves that atom between the others, can count as this defect too, but the search often misses such forms. The values aren't compared with those of the two as separate defects, which may cost less.", "At a charge of +4 and +3 the larger supercell changed the energy by far more than is usual, so the two cells may have relaxed to different structures, and the energies and levels there are less sure.", "Only the nearest neighbours are listed, so longer bonds may be left out.", "Every value leaves out spin–orbit coupling, which in r²SCAN+rVV10 hardly changes the host's gap.", "The host was relaxed with its symmetry kept. On a coarser k-mesh that both codes took, VASP's gap with the supercell's PAW files differs from our DFT code's in HSE06 by −0.019 eV (−1.0%), and in DD-RSH-CAM by −0.070 eV (−3.4%). The conduction-band bottom is set by our DFT code's gap, so depths below it from VASP's cells would change by as much against VASP's own.", "DD-RSH-CAM's share of exact exchange comes from the electronic permittivity in r²SCAN, and wasn't made self-consistent. Fitted to the screening in the random-phase approximation on r²SCAN's bands, its inverse range is 1.31 Å⁻¹.", "The search can still miss a lower structure. In 91 settled defects of a random sample, twelve further random starting structures at each charge that they held lowered the least energy at some Fermi level by over 0.1 eV in 11, in r²SCAN's first supercell. The median of those falls was 0.4 eV (17% of the gap), and the largest 1.9 eV. Counting unstable charges too, 27 of 424 states fell by over 0.1 eV. This record's search had one more round than was tested there, and how often that still misses a structure wasn't measured.", "To scale any error here, 0.1 eV is 5.4% of this crystal's gap in HSE06. The tests and other runs of ours that the methods' notes cite mostly used earlier builds of the programs."], "on r²SCAN+rVV10": ["Aligned by the mean electrostatic potential, HSE06's valence-band top lies 0.30 eV below r²SCAN+rVV10's, and its conduction-band bottom 0.20 eV above r²SCAN+rVV10's, whose gap is 1.35 eV with the supercell's settings. Unless it is said below, a deep level stays put while those edges move, so its depth changes by that edge's shift.", "With r²SCAN+rVV10, VASP also relaxed the states that are stable or nearly so in a larger supercell, of 108 atoms whose images lie 13.9 Å apart, and corrected them likewise. That changed their energies by +1.33 eV at +4, +0.83 eV at +3, +0.36 eV at +2, +0.16 eV at +1 and −0.01 eV at 0. In that cell they and the perfect crystal were last relaxed with four k-points in place of one, which by itself changed their energies by up to 0.02 eV. The results include those changes, while the structures and the relaxation that follows a capture are the first cell's. Any other charge takes the change of the nearest one that was repeated. Counting from the valence-band top, the first cell alone gave (+4/+3) at 0.42 eV; (+3/+2) at 0.47 eV; (+2/+1) at 0.87 eV; (+1/0) at 0.91 eV. A still larger cell might move (+2/+1) and (+1/0) by up to as much again, either way.", "At a charge of +2, with two unpaired electrons and 53% of the atoms' spin on one Pd, it has 6 S at 2.54 Å. At a charge of +1, with one unpaired electron and 58% of the atoms' spin on one Pd, it has 6 S at 2.51 to 2.71 Å and 2 Hf at 3.05 Å. At a charge of 0, it has 4 S at 2.36 to 2.40 Å.", "From its element at 0 K, whatever else that would form, it costs 0.06 eV less.", "At a charge of +1 the defect can capture an electron from the conduction-band bottom, which frees 1.11 eV. The atoms then rearrange, by 24.1 amu^½ Å in mass-weighted distance, and give 0.56 eV to phonons, so the emission peaks at 0.55 eV. Of that relaxation, 0.15 eV is the correction for the cell's size, mostly for the ions' polarisation beyond it. The motion and its forces are only those within the cell. An atom moves by 1.5 Å or more, even to the nearest copy of the final structure. Any error in HSE06's gap passes into these energies. So this capture's relaxation probably includes a step from one well to another, which one pair of parabolas doesn't describe, and no phonon energy, Huang–Rhys factor, barrier or width is given. This isn't the light of a transition within Pd's own d or f shells, which wasn't calculated. In our tests of an earlier version of this method in GaN, emission peaks were 0.15 to 0.9 eV too low, or 4 to 26% of its gap.", "Where Pd has a partly filled d or f shell, its levels are less sure, since r²SCAN misplaces such a shell. The spin isn't settled, since in the first supercell, with no unpaired electrons the charge of +2 lies only about 0.10 eV higher than with two. No run was made at a negative charge, since the search stops where PBEsol shows no level of the defect's own for more electrons, so such a state isn't ruled out.", "These numbers aren't settled, and are only for information. With the Fermi level at the valence-band top, the formation energy came out at −1.07 eV at a charge of +4.", "With the Fermi level less than 0.58 eV above the valence-band top its energy is below zero, so it would form until it had pushed the Fermi level back.", "The charge +1 is stable by only 0.03 eV, which is within this method's error, so it may not be stable at all.", "The chemical potentials rest on energies at 0 K in r²SCAN+rVV10, by our DFT code, of the elements, the host and any competing phases, each relaxed within its symmetry and searched for lower magnetic states in small cells. Those phases were picked from lists of known and predicted crystals by earlier calculations and learned potentials' estimates, so one may have been missed. Unmeasured cells that seem to be only the host with a little of the guest weren't counted.", "The potentials depend on a compound of which our lists have no measured structure. If it isn't really so stable, the defect would usually cost less."], "on HSE06": ["Our DFT code then relaxed the perfect cell and six of the defect's structures in HSE06, on the same lattice but without dispersion forces. The perfect cell's atoms moved by up to 0.01 Å, which gained 0.01 eV, and the defect's structures were given the same moves beforehand. The valence-band top and the gap of 1.86 eV are HSE06's by our DFT code for the crystal's own cell, whose atoms were relaxed likewise, but on a k-mesh and with its symmetry kept. That widened the gap by 0.01 eV.", "At each structure's end our DFT code searched for a lower electronic state, with the net spin free. The atoms were held in that search, so it can miss a state that is lower only once they have moved. For the states that count it found none more than 0.03 eV lower.", "With r²SCAN+rVV10, VASP also relaxed the states that are stable or nearly so in a larger supercell, of 108 atoms whose images lie 13.9 Å apart, and corrected them likewise. That changed their energies by +1.33 eV at +4, +0.83 eV at +3, +0.36 eV at +2, +0.16 eV at +1 and −0.01 eV at 0. In that cell they and the perfect crystal were last relaxed with four k-points in place of one, which by itself changed their energies by up to 0.02 eV. HSE06 wasn't run in that cell, and its energies at those charges are given the same changes. A still larger cell might move a level by up to as much again, either way. Any other charge takes the change of the nearest one that was repeated.", "As the Fermi level rises through the gap, the defect's charge goes from +2 to +1, then 0. (+2/+1) lies 0.60 eV above the valence-band top and 1.26 eV below the conduction-band bottom. (+1/0) lies 0.76 eV above the valence-band top and 1.10 eV below the conduction-band bottom. No negative state was found to be stable in the gap.", "Counting from the valence-band top, the study from r²SCAN+rVV10's energies, in HSE06's gap of 1.85 eV on r²SCAN's structure, has (+2/+1) at 0.68 eV; (+1/0) at 0.74 eV.", "At a charge of +2, with two unpaired electrons and 49% of the atoms' spin on one Pd, it has 6 S at 2.53 Å. At a charge of +1, with one unpaired electron and 57% of the atoms' spin on one Pd, it has 6 S at 2.51 to 2.72 Å and 2 Hf at 3.06 Å. At a charge of 0, it has 4 S at 2.36 to 2.41 Å.", "The defect's own relaxation in HSE06 gained 0.05 eV at +4, 0.03 eV at +3, 0.03 eV at +2, 0.03 eV at +1 and 0.02 eV at 0.", "At a charge of +1 the defect can capture an electron from the conduction-band bottom, which frees 1.10 eV. The atoms then rearrange, by 24.2 amu^½ Å in mass-weighted distance, and give 0.72 eV to phonons, so the emission peaks at 0.39 eV. Of that relaxation, 0.16 eV is the correction for the cell's size, mostly for the ions' polarisation beyond it. The motion and its forces are only those within the cell. An atom moves by 1.5 Å or more, even to the nearest copy of the final structure. Any error in HSE06's gap passes into these energies. So this capture's relaxation probably includes a step from one well to another, which one pair of parabolas doesn't describe, and no phonon energy, Huang–Rhys factor, barrier or width is given. This isn't the light of a transition within Pd's own d or f shells, which wasn't calculated. By these energies so much of what the capture frees goes to phonons that it would hardly give light, so its peak is only for information. This hybrid's light, as it's calculated here, wasn't checked against measurement.", "Where Pd has a partly filled d or f shell, its levels are less sure, since its starting structures and spins come from semilocal functionals, and a hybrid too can misplace such a shell. No run was made at a negative charge, since the search stops where PBEsol shows no level of the defect's own for more electrons, so such a state isn't ruled out.", "The charge +1 is stable by only 0.08 eV, which is within this method's error, so it may not be stable at all."], "on DD-RSH-CAM": ["Our DFT code then relaxed the perfect cell and six of the defect's structures in DD-RSH-CAM, on the same lattice but without dispersion forces. The perfect cell's atoms moved by up to 0.01 Å, which gained 0.02 eV, and the defect's structures were given the same moves beforehand. The valence-band top and the gap of 2.07 eV are DD-RSH-CAM's by our DFT code for the crystal's own cell, whose atoms were relaxed likewise, but on a k-mesh and with its symmetry kept. That hardly changed the gap. DD-RSH-CAM's share of exact exchange falls from 100% at short range to 13% at long range, which is the inverse of the crystal's electronic permittivity, and is half way between at 0.4 Å. Where a band edge is made of d levels whose shell isn't full, DD-RSH-CAM's gap can be far too wide: by 1 to 3 eV in the monoxides from MnO to NiO (Liu et al., 2020, J. Phys.: Condens. Matter 32, 015502). In our tests it is 0.7 eV too wide in TiO₂, whose shell is empty, and in LiCoO₂, whose cobalt has no moment, it is 6.5 eV where HSE06 gives 4.2.", "At each structure's end our DFT code searched for a lower electronic state, with the net spin free. The atoms were held in that search, so it can miss a state that is lower only once they have moved. For the states that count it found none more than 0.03 eV lower.", "With r²SCAN+rVV10, VASP also relaxed the states that are stable or nearly so in a larger supercell, of 108 atoms whose images lie 13.9 Å apart, and corrected them likewise. That changed their energies by +1.33 eV at +4, +0.83 eV at +3, +0.36 eV at +2, +0.16 eV at +1 and −0.01 eV at 0. In that cell they and the perfect crystal were last relaxed with four k-points in place of one, which by itself changed their energies by up to 0.02 eV. DD-RSH-CAM wasn't run in that cell, and its energies at those charges are given the same changes. A still larger cell might move a level by up to as much again, either way. Any other charge takes the change of the nearest one that was repeated.", "As the Fermi level rises through the gap, the defect's charge goes from +2 to +1, then 0. (+2/+1) lies 0.75 eV above the valence-band top and 1.32 eV below the conduction-band bottom. (+1/0) lies 1.10 eV above the valence-band top and 0.97 eV below the conduction-band bottom. No negative state was found to be stable in the gap.", "Counting from the valence-band top, the study from r²SCAN+rVV10's energies, in HSE06's gap of 1.9 eV, has (+2/+1) at 0.68 eV; (+1/0) at 0.74 eV. That puts (+2/+1) 1.18 eV and (+1/0) 1.11 eV below HSE06's conduction-band bottom.", "At a charge of +2, with two unpaired electrons and 55% of the atoms' spin on one Pd, it has 6 S at 2.54 Å. At a charge of +1, with one unpaired electron and 64% of the atoms' spin on one Pd, it has 6 S at 2.52 to 2.72 Å and 2 Hf at 3.08 Å. At a charge of 0, it has 4 S at 2.36 to 2.40 Å.", "The defect's own relaxation in DD-RSH-CAM gained 0.04 eV at +4, 0.03 eV at +3, 0.03 eV at +2, 0.04 eV at +1 and 0.01 eV at 0.", "At a charge of 0 the defect can capture a hole from the valence-band top, which frees 1.10 eV. The atoms then rearrange, by 24.1 amu^½ Å in mass-weighted distance, and give 1.24 eV to phonons, which is more than that, so it gives off no light. Of that relaxation, 0.22 eV is the correction for the cell's size, mostly for the ions' polarisation beyond it. The motion and its forces are only those within the cell. An atom moves by 1.5 Å or more, even to the nearest copy of the final structure. Any error in DD-RSH-CAM's gap passes into these energies. So this capture's relaxation probably includes a step from one well to another, which one pair of parabolas doesn't describe, and no phonon energy, Huang–Rhys factor, barrier or width is given. This isn't the light of a transition within Pd's own d or f shells, which wasn't calculated. This hybrid's light, as it's calculated here, wasn't checked against measurement.", "Where Pd has a partly filled d or f shell, its levels are less sure, since its starting structures and spins come from semilocal functionals, and a hybrid too can misplace such a shell. No run was made at a negative charge, since the search stops where PBEsol shows no level of the defect's own for more electrons, so such a state isn't ruled out."]}, "run_times": ["HSE06 single point, with a search for lower states, in our DFT code, 2 runs (54 to 55 atoms): 113 to 369 s each on 8 vCPUs (AMD EPYC).", "HSE06 relaxation, with a search for lower states, in our DFT code, 8 runs (54 to 55 atoms): 183 to 1,644 s each on 8 vCPUs (AMD EPYC, Intel Xeon).", "HSE06 band edges of the host in our DFT code, 2 runs (3 atoms): 8 to 14 s each on 16 vCPUs (AMD EPYC, Intel Xeon).", "HSE06 relaxation of the host's own cell in our DFT code (3 atoms): 13 s on 8 vCPUs (Intel Xeon).", "DD-RSH-CAM single point, with a search for lower states, in our DFT code, 2 runs (54 to 55 atoms): 1,456 to 2,178 s each on 8 vCPUs (Intel Xeon).", "DD-RSH-CAM relaxation, with a search for lower states, in our DFT code, 7 runs (54 to 55 atoms): 277 to 1,964 s each on 8 vCPUs (AMD EPYC, Intel Xeon).", "DD-RSH-CAM band edges of the host in our DFT code, 2 runs (3 atoms): 10 to 20 s each on 16 vCPUs (AMD EPYC, Intel Xeon).", "DD-RSH-CAM relaxation of the host's own cell in our DFT code (3 atoms): 11 s on 8 vCPUs (AMD EPYC).", "HSE06 single point of a reference in our DFT code (1 atoms): 12 s on 8 vCPUs (AMD EPYC).", "r²SCAN+rVV10 single point, with a search for lower states, in our DFT code, 4 runs (54 to 55 atoms): 78 to 215 s each on 8 vCPUs (AMD EPYC, Intel Xeon).", "r²SCAN+rVV10 single point of a reference in our DFT code (1 atoms): 4 s on 8 vCPUs (Intel Xeon).", "G₀W₀ of the host in our DFT code (3 atoms): 38 s on 16 vCPUs (Intel Xeon).", "G₀W₀ of a doped supercell in our DFT code (55 atoms): 191 s on 16 vCPUs (Intel Xeon)."]}